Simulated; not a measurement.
{"formula": "Tl3Pb2SbS6", "space_group": "C2/m", "property": "effective masses", "method": {"name": "r²SCAN+rVV10 without spin–orbit coupling or phonons, as the bare bands' conductivity masses, averaged over each edge's carriers at 300 K", "program": "The DFT code and BoltzTraP2 26.3.1"}, "notes": ["A carrier's mass is the harmonic mean over directions.", "The distance to the next band is the least at one k-point, among the states within 0.1 eV of the edge.", "Spin–orbit coupling on its heavy atoms can change the masses markedly.", "Coordinates of k are in the reciprocal axes of the conventional cell.", "The remaining notes are on the crystal's structure and ground state.", "Without spin–orbit coupling, the gap in r²SCAN+rVV10 of a compound of Pb, Bi or Po can be far wider than the real one, as it is in PbTe and Bi₂Te₃."], "caution": "Some of these results are doubtful; see the notes after them.", "structure": {"cell": {"a": 7.259, "b": 12.113, "c": 7.503, "beta": 107.32}, "sites": [["Tl", "2a", 0, 0, 0], ["Tl", "4g", 0, 0.322, 0], ["Pb", "4h", 0, 0.1646, 0.5], ["Sb", "2d", 0, 0.5, 0.5], ["S", "4i", 0.2894, 0, 0.7289], ["S", "8j", 0.211, 0.354, 0.7026]], "relaxed_in": "r²SCAN+rVV10", "starting_structure": "a calculated one from the Alexandria database"}, "values": {"electron_mass_mₑ": 0.44, "electron_masses_by_direction_mₑ": {"at 3° from a": 0.29, "at 3° from the normal to the ab plane": 0.57, "along b": 0.64}, "electron_density_of_states_mass_mₑ": 0.46, "effective_density_of_conduction_states_at_300_K_per_cm3": 7.9e+18, "conduction_bottom_at": "zone-boundary point k = (0, 1, 0.5)", "distance_to_the_next_conduction_band_eV": 2.13, "hole_mass_mₑ": 0.59, "hole_masses_by_direction_mₑ": {"along b": 0.41, "at 2° from [101]": 0.5, "at 4° from [10−1]": 1.6}, "hole_density_of_states_mass_mₑ": 1.8, "effective_density_of_valence_states_at_300_K_per_cm3": 5.9e+19, "valence_top_at": "zone-boundary point k = (0.5, 0.5, 0)", "distance_to_the_next_valence_band_eV": 0.2}, "ground_state": {"method": "r²SCAN+rVV10", "program": "dft", "energy_above_hull_meV_per_atom": 32, "magnetic_order": "none"}, "notes_on_the_results": {"notes": ["The gap of these bands, 0.21 eV, is well under HSE06's with spin–orbit coupling, 0.54, so a light band's mass is probably too light."], "on_the_method": {"known_error": "These bands' gap is far from HSE06's, which our tests don't cover, and a light band's mass can then be off by a factor of two or more."}}, "run_times": {"this_property": ["r²SCAN+rVV10 single point with band energies, 6 runs (12 atoms, 84 k-points): from 9 s (bands at 55 k-points) to 43 s (bands at 275 k-points) on 16 vCPUs, summing to 2.2 min.", "BoltzTraP2, band interpolation and Boltzmann transport (12 atoms, 4 bands, 754 irreducible k-points): 23 s on 4 vCPUs (AMD EPYC).", "Together these used 36 vCPU-minutes."]}}